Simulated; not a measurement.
{"formula": "Cu5GaP", "space_group": "P4/mmm", "property": "electric field gradients and quadrupole couplings", "method": {"name": "r²SCAN", "program": "dft", "known_error": "In our tests on 74 crystals, 83 quadrupole couplings of various elements lay typically 10% from the measured ones, and within 25% four times in five, though small ones can be far off."}, "notes": ["The gradients are for atoms at rest. Vzz is the tensor's principal value of largest size. A coupling is the size of eQVzz/h, for the isotope's tabulated quadrupole moment Q (Stone, IAEA, INDC(NDS)-0833, 2021). A site's number counts its element's sites in the structure's order."], "caution": "Some of these results are doubtful; see the notes after them.", "values": {"sites": {"Cu1": {"Vzz_1e21_V_per_m2": 0.14, "asymmetry": 0.0, "Vzz_axis": "along c", "isotope": "63Cu", "quadrupole_coupling_size_MHz": 0.752, "highest_NQR_line_MHz": 0.376}, "Cu2": {"Vzz_1e21_V_per_m2": 0.98, "asymmetry": 0.53, "Vzz_axis": "along c", "isotope": "63Cu", "quadrupole_coupling_size_MHz": 5.24, "highest_NQR_line_MHz": 2.74}, "Ga": {"Vzz_1e21_V_per_m2": -4.52, "asymmetry": 0.0, "isotope": "69Ga", "quadrupole_coupling_size_MHz": 18.7, "highest_NQR_line_MHz": 9.34}, "P": {"Vzz_1e21_V_per_m2": 6.03, "asymmetry": 0.0}}}, "structure": {"cell": {"a": 3.821, "c": 6.102}, "sites": [["Cu", "1a", 0, 0, 0], ["Cu", "4i", 0, 0.5, 0.2809], ["Ga", "1c", 0.5, 0.5, 0], ["P", "1b", 0, 0, 0.5]], "relaxed_in": "r²SCAN", "starting_structure": "a calculated one from the Alexandria database"}, "ground_state": {"method": "r²SCAN", "program": "dft", "energy_above_hull_meV_per_atom": 72, "magnetic_order": "none"}, "notes_on_the_results": {"notes": ["At Cu1, a coarser mesh of k-points changes the gradient by 13%.", "By Löwdin's projections, Cu1's d orbitals hold 9.76 electrons, and dxy + dx²−y² − (dxz + dyz)/2 − dz² is −0.02, with z along the axis of Vzz; Cu2's d orbitals hold 9.73 electrons, and dxy + dx²−y² − (dxz + dyz)/2 − dz² is +0.01, with z along the axis of Vzz. These counts move charge from anions to cations, so they compare only between sites with like neighbours, and to about 0.03 electron. A positive imbalance makes Vzz more positive, but uneven p orbitals, which aren't counted, often outweigh it.", "At Ga and P, a coarser mesh of k-points may change the gradient by up to a quarter, or by 0.04 × 10²¹ V/m² where it is small."]}, "run_times": {"this_property": ["r²SCAN single point with electric field gradients (7 atoms, 4,356 k-points): 12 s on 16 vCPUs (AMD EPYC).", "r²SCAN single point with electric field gradients (7 atoms, 2,016 k-points): 20 s on 4 vCPUs (AMD EPYC).", "r²SCAN single point (7 atoms, 968 k-points): 21 s on 4 vCPUs (AMD EPYC).", "Together these used 5.9 vCPU-minutes."]}}